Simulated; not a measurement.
{"formula": "RhGeTe", "space_group": "Pbca", "property": "point defect", "of": {"defect": "I on Te's site"}, "method": {"name": "r²SCAN supercell at one k-point, searched from several starting structures in PBEsol, corrected for its size, and set against HSE06's band edges", "program": "VASP 6.6.1, with our DFT code for the band edges and the permittivity, and pydefect 0.10.1 for the correction", "known_error": "Twenty donors' levels were 0.15 eV from measured ones on average, but the seven deeper than 0.1 eV were 0.4 off and the worst 1.4; formation energies were 0.5 eV off for Schottky and Frenkel pairs, nearly all in halides, and a like calculation of neutral oxygen vacancies was 0.8 eV off."}, "notes": ["I₂ is taken as no richer than at 1000 K and 1 bar, and all else is at 0 K.", "Only the nearest neighbours are listed, so longer bonds may be left out."], "caution": "Some of these results are doubtful; see the notes after them.", "structure": {"cell": {"a": 6.39, "b": 6.423, "c": 11.611}, "sites": [["Rh", "8c", 0.0035, 0.1126, 0.1105], ["Ge", "8c", 0.1549, 0.7322, 0.5699], ["Te", "8c", 0.1161, 0.5022, 0.8261]], "relaxed_in": "r²SCAN", "starting_structure": "a calculated one from the Materials Project"}, "values": {"host_band_gap_eV": 0.66, "stable_charges": [1, 0], "further_charges_may_be_stable": true, "transition_levels": [{"charges": "+1/0", "above_valence_band_eV": 0.65, "below_conduction_band_eV": 0.01, "kind": "shallow donor"}], "formation_energy_with_fermi_level_at_valence_band_top_eV": {"+1": 0.84, "0": 1.49}, "formation_energy_with_fermi_level_in_mid_gap_eV": 1.17, "growth_for_these_energies": {"favours_the_defect": "most", "chemical_potentials_from_elements_at_0_K_eV": {"I": -1.06, "Te": -0.44}, "in_equilibrium_with": ["I₂ gas at 1000 K and 1 bar", "solid RhGe from the Materials Project"]}}, "ground_state": {"method": "r²SCAN", "program": "our DFT code", "energy_above_hull_meV_per_atom": 0, "magnetic_order": "none"}, "notes_on_the_results": {"notes": ["Charges from +1 to −1 were calculated, in a supercell of 96 atoms whose images lie 12.8 Å apart. There, at one mean-value k-point, away from Γ, VASP relaxed ten defect structures with PBEsol, and then, with r²SCAN, the best at each charge that the defect held. A relaxation stops, often at its first step in the second functional, once it is predicted to gain under 4 meV more in the first or 8 meV in the second, and that gain is counted. One that runs out of steps may have up to 50 meV left. The size correction (after Kumagai and Oba) uses a static permittivity of 26 to 29 by axis, from our DFT code's perturbation theory with r²SCAN. That functional gives this crystal a direct gap of only 0.49 eV, so the permittivity is a rough one, from a coarse k-mesh that avoids the points of high symmetry.", "Aligned by the mean electrostatic potential, HSE06's valence-band top lies 0.21 eV below r²SCAN's, and its conduction-band bottom 0.08 eV above r²SCAN's, whose gap is 0.37 eV with the supercell's settings. These values leave out spin–orbit coupling, which hardly changes the ground state's gap. Unless it is said below, a deep level stays put while those edges move, so its depth changes by that edge's shift.", "The level (+1/0) is shallow: no deeper state of its electron was found by a search that began in PBEsol, and a hydrogen-like model with a calculated band mass of 0.51 free-electron masses binds it by under 0.01 eV.", "At a charge of +1, it has 3 Rh at 2.72 Å and 1 Ge at 2.92 Å, where Te had 3 Rh at 2.70 Å and 1 Ge at 2.73 Å.", "This method can miss carriers that trap themselves on low-spin Co in its oxides, so it may miss one on Rh here, and a shallow level may in truth be deep. At a charge of −1 the extra electrons spread widely from each of the search's usual starting structures that settled in PBEsol, whose conduction band lies too low. So four distorted starting structures were relaxed again at a k-point where that band lies 0.31 eV higher. None gave a settled structure with those electrons localised in the gap. A DX centre isn't ruled out.", "The remaining notes are on the crystal's structure and ground state.", "The ground state's band edges weren't searched for again with spin–orbit coupling, so its gap with that may be too wide.", "In r²SCAN, a gap as narrow as this crystal's is often half the real one, or less."]}, "run_times": {"this_property": ["Our DFT code, r²SCAN single point (24 atoms, 18 k-points): 15 s on 4 vCPUs (Intel Xeon 6975P-C).", "Our DFT code, HSE06 single point with band energies (24 atoms, 54 k-points, bands at 5 k-points): 7.0 min on 32 vCPUs (AMD EPYC).", "Our DFT code, HSE06 single point (24 atoms, 54 k-points): 3.8 min on 32 vCPUs (AMD EPYC).", "Our DFT code, r²SCAN single point with band energies (24 atoms, 75 k-points, bands at 4 k-points): 35 s on 4 vCPUs (Intel Xeon 6975P-C).", "Our DFT code, r²SCAN DFPT permittivity and Born charges with their ground state (24 atoms, 18 k-points): 9.4 min on 16 vCPUs (AMD EPYC).", "Our DFT code, r²SCAN DFPT Γ-point phonons with their ground state (24 atoms, 18 k-points): 90 min on 16 vCPUs (AMD EPYC).", "pydefect, finite-size charge corrections, 9 runs: 2 to 4 s each on 4 vCPUs (AMD EPYC), summing to 25 s.", "Its runs, timed or not, include those on the perfect crystal, and any on an element, but not those behind its hull of competing phases."]}}